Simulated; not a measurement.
{"formula": "Ti2Ir3Sn2", "space_group": "R3m", "property": "relaxed structure and formation energy", "method": {"name": "r²SCAN", "program": "our DFT code", "known_error": "On alloys and other crystals with few anions or none in our tests, it missed measured formation enthalpies by 0.05 eV per atom and volumes by 1.5% on average. Its competing phases and elements may have used any of our builds. Put on one zero, their energies agreed within 0.13 meV per atom in nine of ten, but about one magnetic run in fifty ended in another state."}, "notes": ["A learned potential took the relaxation's first steps, and DFT finished it. No distortion of lower symmetry was looked for, except any that an order of spins or orbitals brings, so the crystal may be unstable against one.", "The values with spin–orbit coupling rest on a further run, with no atom moved and the spins started along c. All the others leave it out. In our tests on six compounds, our DFT code and VASP differed by 0.01 eV per atom on average in the coupling's effect on the formation energy.", "The hull is built from a list of measured and predicted phases of these elements, in the same method. Most of those were relaxed by a learned potential and then loosely by DFT, which in a few left the potential's cell as it was.", "In our tests the cohesive energies of 22 transition metals missed by 0.4 eV per atom on average, and a compound carries its elements' errors in proportion.", "The states at the Fermi level are averaged over about 0.1 eV.", "A label such as Ti1 counts that element's sites, in the structure's order.", "The formation energy is relative to ω-Ti (lower in r²SCAN than its usual form), fcc Ir and grey Sn.", "Our list of phases has no other structure of this formula, so none was compared.", "r²SCAN puts grey tin, the reference for Sn, about 0.1 eV per atom too far below white tin, the metal (against the real difference in Mehl et al., arXiv:2010.07168). So a metal's formation energy can be about 0.1 eV too high for each Sn atom, as our fit to measured intermetallics also finds, with a wide scatter. That changes its energy above the hull only where elemental Sn is a competing phase.", "The magnetic orders were compared without spin–orbit coupling, which is strong on Ir, and can change which is lowest."], "caution": "Some of these results are doubtful; see the notes after them.", "structure": {"cell": {"a": 4.414, "c": 21.591}, "sites": [["Ti", "3a", 0, 0, 0], ["Ti", "3a", 0, 0, 0.4929], ["Ir", "3a", 0, 0, 0.1238], ["Ir", "3a", 0, 0, 0.6197], ["Ir", "3a", 0, 0, 0.8697], ["Sn", "3a", 0, 0, 0.2532], ["Sn", "3a", 0, 0, 0.742]], "relaxed_in": "r²SCAN", "before_relaxation": {"source": "a guess, made by putting other elements into another crystal's structure, and relaxing or resizing it with learned potentials", "space_group": "R3m", "cell": {"a": 4.431, "c": 21.436}, "sites": [["Ti", "3a", 0, 0, 0], ["Ti", "3a", 0, 0, 0.4904], ["Ir", "3a", 0, 0, 0.1248], ["Ir", "3a", 0, 0, 0.6162], ["Ir", "3a", 0, 0, 0.8709], ["Sn", "3a", 0, 0, 0.2549], ["Sn", "3a", 0, 0, 0.7407]]}}, "values": {"formation_energy_eV_per_atom": -0.658, "energy_above_hull_meV_per_atom": 44, "cohesive_energy_eV_per_atom": 5.98, "band_gap_eV": 0.0, "states_at_fermi_level_per_eV_per_atom": 0.73, "unenhanced_sommerfeld_coefficient_mJ_per_K2_per_mol_of_atoms": 1.71, "density_g_per_cm3": 12.44, "volume_Å3_per_atom": 17.35, "magnetic_order": "ferromagnetic", "kind_of_order_is_decided_in_this_method": true, "net_moment_μB_per_formula_unit": 1.0, "formation_energy_with_spin_orbit_eV_per_atom": -0.64, "band_gap_with_spin_orbit_eV": 0.0, "states_at_fermi_level_with_spin_orbit_per_eV_per_atom": 0.73, "dimensions_of_bonding": 3, "is_polar": true, "nearest_neighbours_Å": {"Ir–Sn": 2.64, "Ti–Ir": 2.66}, "neighbours": {"Ti1": "5 Ir (1 at 2.67, 3 at 2.74 and 1 at 2.81 Å) and 6 Sn (3 at 3.02 and 3 at 3.08 Å)", "Ti2": "7 Ir (3 at 2.66, 3 at 2.72 and 1 at 2.74 Å) and 6 Sn (3 at 3.13 and 3 at 3.25 Å)", "Ir1": "4 Ti (3 at 2.66 and 1 at 2.67 Å), 4 Sn (3 at 2.75 and 1 at 2.79 Å) and 3 Ir at 3.07 Å", "Ir2": "4 Sn (1 at 2.64 and 3 at 2.65 Å), 4 Ti at 2.74 Å and 3 Ir at 3.12 Å", "Ir3": "4 Ti (3 at 2.72 and 1 at 2.81 Å), 4 Sn (1 at 2.76 and 3 at 2.77 Å) and 6 Ir (3 at 3.07 and 3 at 3.12 Å)", "Sn1": "7 Ir (3 at 2.65, 3 at 2.77 and 1 at 2.79 Å) and 6 Ti (3 at 3.08 and 3 at 3.25 Å)", "Sn2": "5 Ir (1 at 2.64, 3 at 2.75 and 1 at 2.76 Å) and 6 Ti (3 at 3.02 and 3 at 3.13 Å)"}, "lowest_mixture_of_other_formulas": [{"formula": "TiIrSn", "space_group": "Cm", "share_of_atoms": 0.686, "formation_energy_eV_per_atom": -0.726, "structure_is_by_analogy": true}, {"formula": "TiIr3", "space_group": "Pm-3m", "share_of_atoms": 0.229, "formation_energy_eV_per_atom": -0.782, "structure_is_from": "the Materials Project"}, {"formula": "IrSn2", "space_group": "Fm-3m", "share_of_atoms": 0.086, "formation_energy_eV_per_atom": -0.298, "structure_is_from": "the Materials Project"}], "energy_above_that_mixture_meV_per_atom": 44}, "notes_on_the_results": {"notes": ["The relaxed crystal is itself among the listed phases, one built by analogy with a form of Ti₂Co₃Sn₂.", "DFT often gives a metal weak moments that the real one lacks, so this one's may not be real."]}, "run_times": {"relaxation_and_ground_state": ["The learned potential PET-MAD, first guess at the structure, which DFT may not use (7 atoms): 13 s on 4 vCPUs (AMD EPYC).", "Our DFT code, r²SCAN single point, 6 runs (7 atoms): from 10 s (108 k-points, spin-polarised) to 43 s (864 k-points, spin-polarised) on 4 vCPUs (AMD EPYC), summing to 2.1 min.", "Our DFT code, r²SCAN single point, 7 runs (spin-polarised): from 12 s (14 atoms, 196 k-points, light settings) to 65 s (28 atoms, 128 k-points, light settings) on 16 vCPUs (AMD EPYC), summing to 3.4 min.", "Our DFT code, r²SCAN relaxation, 2 runs (spin-polarised): 17 s (7 atoms, 338 k-points, 6 steps) and 20 s (14 atoms, 169 k-points, 5 steps) on 16 vCPUs (AMD EPYC).", "Our DFT code, r²SCAN single point (14 atoms, 196 k-points, spin-polarised, light settings): 66 s on 16 vCPUs (AMD EPYC).", "Our DFT code, r²SCAN single point with band energies, 2 runs (7 atoms, 864 k-points, spin-polarised): 16 s (bands at 14 k-points) and 20 s (bands at 180 k-points) on 16 vCPUs (AMD EPYC).", "Our DFT code, r²SCAN single point with density of states (7 atoms, 196 k-points, 1,568-point k-mesh for the density of states, spin-polarised): 15 s on 16 vCPUs (AMD EPYC).", "Our DFT code, r²SCAN+SOC single point with density of states (7 atoms, 196 k-points, 1,568-point k-mesh for the density of states): 45 s on 16 vCPUs (AMD EPYC).", "Together these used 1.9 vCPU-hours."]}}